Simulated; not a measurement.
{"title": "First ligand exchange, on TiN(111), with a full layer of NH in the places of the next N: SiMe₃(NMe₂) binds at N–H and loses NMe₂ as HNMe₂", "sort": "first ligand exchange", "process": "Steps of this sort occur in an inhibitor's adsorption for area-selective deposition. These molecules and this surface are one of many combinations that were calculated for comparison, and need not be a working process.", "equation": "N–H* + SiMe₃(NMe₂) → N–SiMe₃* + HNMe₂", "notation": "A star marks what is bound to the surface. Me is methyl and NMe₂ is dimethylamido.", "surface": "TiN(111), with a full layer of NH in the places of the next N", "molecules": ["SiMe₃(NMe₂), (dimethylamino)trimethylsilane (DMATMS)", "HNMe₂, dimethylamine"], "series": [{"series": "on several surfaces: SiMe₃(NMe₂) binds at X–H and loses NMe₂ as HNMe₂", "what_changes": "the surface", "here": "TiN(111), with a full layer of NH in the places of the next N"}, {"series": "on TiN(111), with a full layer of NH in the places of the next N: a precursor of Si binds at N–H and loses NMe₂ as HNMe₂", "what_changes": "the rest of the precursor", "here": "SiMe₃(NMe₂)"}], "method": {"slab": "The slab was cut from the bulk crystal, with 7 atomic layers, of which 4 are Ti. The lowest 3 are held at the bulk's places. A held layer of O covers its back. The cell has r²SCAN+rVV10's own lattice constants. The full, ordered layer is an idealised ending. For this record DFT relaxed all but the 48 held atoms of the slab's 120 (Ti₄₈N₄₈H₁₂O₁₂), in a periodic cell of 10.35 by 10.35 Å at 120° (0.93 nm²) that is 27.5 Å high.", "dft": "Plane-wave PAW DFT in our DFT code, with a cutoff of 540 eV (around which the plane waves fade out), a 3×3 mesh of k-points shifted from Γ by 0.5 and 0.5 of a step, Gaussian smearing of 0.2 eV and a dipole correction. Each gas is one molecule in a box, at the same cutoff. Structures were converged on r²SCAN+rVV10's own forces, to 0.03 eV/Å unless a doubt says otherwise, by our optimiser, in which a learned potential only chooses the next point. Each energy is then a single point with a search for lower electronic states, magnetic ones included. The values in rev-vdW-DF2 and RPBE are such single points on r²SCAN+rVV10's structures, and not those methods' own minima or saddles. RPBE has no dispersion term, so can put a state that dispersion binds, as it does a large adsorbed molecule, far too high.", "search": "Paths were searched with the potential PET-MAD (PET-MAD-S 1.6, learned from r²SCAN without spin), with D3(BJ) added. From 3 choices of reacting atoms it relaxed 226 poses with the bonds half made, tried to climb from 23 of them to saddles, and drove the bonds from 20 other starts, and found 15 paths, repeats included. The choices were of these sorts: at an NH bonded to three Ti, with that group's own hydrogen; at an NH bonded to three Ti, with the proton of a neighbour, an NH bonded to three Ti. A second learned potential made 129 further searches for saddles and relaxed 200 poses of the adsorbed gas. 6 of the lowest paths were then tried in DFT. The record gives one that runs downhill from the gas if there is one, and otherwise the lowest, preferring those without side reactions. Each saddle has a negative curvature in DFT, and was followed down on both sides. A lower path, or another reaction altogether, may exist. Any barrier between the gas and the path's start wasn't searched for in DFT.", "zero_point_terms": "They are harmonic, from the vibrations of 16 atoms at and around the reacting bonds, with all the others held. Each is for r²SCAN+rVV10's own states, and needn't suit a method whose value is between others. None is given for a value whose free molecule isn't wholly among those atoms. ", "warnings": "The optimiser's points go through the program's interface for dynamics, which can warn of a trajectory's energy whenever the search jumps to an unrelated structure. A real change of electronic state at a given structure shows against its single point, and is then listed as a doubt."}, "known_errors": ["This sort of step missed our check against measurements. Against 4 measured apparent activation energies, of silanes with silica's OH and of water with Al–CH₃, with zero-point terms added, r²SCAN+rVV10 was off by 0.27 eV on average (31% of their mean size), and too low in 2. On the same structures the error was 0.26 eV (30%) in HSE06-D3(BJ), 0.28 eV (33%) in rev-vdW-DF2, 0.48 eV (56%) in RPBE. Of 5 differences over 0.3 eV between those cases, r²SCAN+rVV10 had the right sign in 3, and was off by 0.45 eV (55%) on average. One reference was measured in supercritical CO₂, and one is our slope through two measured rates. No barrier of a metal precursor, or on a nitride, was checked. As a rough test of energies, one molecule's ligand exchanges in r²SCAN+rVV10 released this share of a whole cycle's measured heat, which includes the film's condensation: 72% for Al₂O₃.", "In 97 random steps of this kind, searched with one potential, a second search with twice the tries found a path more than 0.1 eV lower, or one with no barrier, in 16, where barriers averaged 0.9 eV. Three slower ones hadn't ended, and neither search can find a mechanism that wasn't among its routes.", "On our structures, mostly of non-metals, VASP's single points repeated 133 of r²SCAN+rVV10's barriers to 0.008 eV on average (1% of their mean size), and 159 reaction energies to 0.012 eV (1%). A finer k-mesh moved such values by under 0.01 eV on average (under 1%), and by 0.17 eV at most.", "Energies are electronic ones, extrapolated to no smearing, with no zero-point, thermal or entropy terms and no spin–orbit coupling. They hold for this slab and coverage, and the slab's size wasn't varied for this case."], "reacting_bonds": {"site_and_mechanism": "at an NH bonded to three Ti, with the proton of a neighbour, an NH bonded to three Ti", "bonds_to_form": ["H96–N135", "Si121–N97"], "bonds_to_break": ["N95–H96"], "bonds_free_to_break_or_stay": ["Si121–N135"]}, "outcome": "One saddle was found on the path.", "values": [{"quantity": "barrier", "definition": "The energy of the saddle less that of the path's start.", "eV": {"r²SCAN+rVV10": 2.56, "rev-vdW-DF2": 2.51, "RPBE": 3.17}, "agreement": "The slab's 2 methods with dispersion span 0.05 eV, or 2% of r²SCAN+rVV10's value.", "zero_point_term_to_add_eV": {"r²SCAN+rVV10": 0.02}}, {"quantity": "saddle's energy from the gas", "definition": "The energy of the saddle less that of the reactants apart. It's negative where the saddle lies below the gas's level.", "eV": {"r²SCAN+rVV10": 1.9, "rev-vdW-DF2": 1.93, "RPBE": 3.55}, "agreement": "The slab's 2 methods with dispersion agree on the sign, and span 0.03 eV, or 2% of r²SCAN+rVV10's value. RPBE, without dispersion, has the same sign as r²SCAN+rVV10."}, {"quantity": "reverse barrier", "definition": "The energy of the saddle less that of the path's end.", "eV": {"r²SCAN+rVV10": 1.67, "rev-vdW-DF2": 1.62, "RPBE": 1.92}, "agreement": "The slab's 2 methods with dispersion span 0.05 eV, or 3% of r²SCAN+rVV10's value.", "zero_point_term_to_add_eV": {"r²SCAN+rVV10": -0.05}}, {"quantity": "largest rise", "definition": "Each method's own largest rise from one state to a later one, between the reactants and the products, among the states that it calculated. In r²SCAN+rVV10 it's from the path's start to the saddle.", "eV": {"r²SCAN+rVV10": 2.56, "rev-vdW-DF2": 2.51, "RPBE": 3.55}, "agreement": "The slab's 2 methods with dispersion span 0.05 eV, or 2% of r²SCAN+rVV10's value.", "zero_point_term_to_add_eV": {"r²SCAN+rVV10": 0.02}}, {"quantity": "adsorption energy", "definition": "The energy of the path's start less that of the reactants apart. It's negative where the gas binds, before it reacts. Only places near the reacting sites were searched.", "eV": {"r²SCAN+rVV10": -0.66, "rev-vdW-DF2": -0.58, "RPBE": 0.38}, "agreement": "The slab's 2 methods with dispersion agree on the sign, and span 0.08 eV, or 12% of r²SCAN+rVV10's value. RPBE, without dispersion, has the opposite sign to r²SCAN+rVV10."}, {"quantity": "reaction energy", "definition": "The energy of the products apart less that of the reactants apart. It's negative where the step releases energy. The surface after was relaxed from this path's end, and may not be in its lowest form.", "eV": {"r²SCAN+rVV10": 0.7, "rev-vdW-DF2": 0.72, "RPBE": 1.37}, "agreement": "The slab's 2 methods with dispersion agree on the sign, and span 0.02 eV, or 3% of r²SCAN+rVV10's value. RPBE, without dispersion, has the same sign as r²SCAN+rVV10."}, {"quantity": "reaction energy to the lowest product found", "definition": "The same equation's energy, to the lowest product of a separate search over sites and conformers, which a learned potential proposed and DFT relaxed. No path to that product was calculated. This case's series take this value. Its route or site, before it relaxed: at an NH bonded to three Ti, with that group's own hydrogen. In it N97 is bonded to Si121, Ti82, Ti79 and Ti83; Si121 is bonded to N97, C122, C126 and C130.", "eV": {"r²SCAN+rVV10": -0.36, "rev-vdW-DF2": -0.27, "RPBE": 0.48}, "agreement": "The slab's 2 methods with dispersion agree on the sign, and span 0.09 eV, or 25% of r²SCAN+rVV10's value. RPBE, without dispersion, has the opposite sign to r²SCAN+rVV10."}, {"quantity": "reaction energy before anything leaves", "definition": "The energy of the path's end less that of the reactants apart.", "eV": {"r²SCAN+rVV10": 0.23, "rev-vdW-DF2": 0.3, "RPBE": 1.63}, "agreement": "The slab's 2 methods with dispersion agree on the sign, and span 0.07 eV, or 30% of r²SCAN+rVV10's value. RPBE, without dispersion, has the same sign as r²SCAN+rVV10."}, {"quantity": "desorption energy of what leaves", "definition": "The energy of the products apart less that of the path's end. It includes the surface's relaxation afterwards, and no barrier to it was searched for.", "eV": {"r²SCAN+rVV10": 0.46, "rev-vdW-DF2": 0.41, "RPBE": -0.26}, "agreement": "The slab's 2 methods with dispersion agree on the sign, and span 0.05 eV, or 11% of r²SCAN+rVV10's value. RPBE, without dispersion, has the opposite sign to r²SCAN+rVV10."}], "notes": ["Where two minima follow each other on the path, the saddle between them wasn't located. They can differ in conformation or in bonding.", "No rate is given, since the barrier or the vibrations that were calculated don't support one."], "states": {"about": "All of these are r²SCAN+rVV10's, unless a key names another method. An atom's number is its place in the cell, and a bonded neighbour is any atom within about 1.3 times the sum of the covalent radii, which at a saddle can be a mere contact. Energies count from the surface before the step, with any arriving gas far away. An imaginary wavenumber is from DFT's curvature along a direction that the optimiser's model gave, so its size is a lower limit. Stiff vibrations are the harmonic ones above 1300 cm⁻¹, of the atoms around the reacting bonds alone. Where a molecule has no bound empty level, its LUMO is a state of its box. The dipole is the whole cell's, and is positive where its positive end is on top.", "in_order": [{"state": "the surface before the step", "is": "a minimum", "lengths_Å": {"N95–H96": 1.01}, "stiff_vibrations_per_cm": [3509, 3510], "bonded_neighbours_Å": {"N95": "H96 1.01, Ti78 2.03, Ti81 2.03, Ti82 2.03", "H96": "N95 1.01", "N97": "H98 1.01, Ti82 2.03, Ti79 2.03, Ti83 2.03"}, "bader_charges_e": {"N95": -1.45, "H96": 0.35, "N97": -1.45}, "work_function_eV": 2.49, "dipole_e_Å": 1.76}, {"state": "the arriving gas", "is": "a molecule of SiC₅H₁₅N", "lengths_Å": {"Si121–N135": 1.73}, "bonded_neighbours_Å": {"Si121": "N135 1.73, C126 1.87, C122 1.87, C130 1.88", "N135": "C136 1.45, C134 1.45, Si121 1.73"}, "bader_charges_e": {"Si121": 3.02, "N135": -1.51}, "homo_lumo_gap_eV": {"r²SCAN+rVV10": 4.76}}, {"state": "the path's start", "is": "a minimum", "energy_eV": -0.66, "lengths_Å": {"H96–N135": 2.19, "Si121–N97": 4.08, "N95–H96": 1.02, "Si121–N135": 1.74}, "stiff_vibrations_per_cm": [3407, 3547], "bonded_neighbours_Å": {"N95": "H96 1.02, Ti81 2.01, Ti78 2.02, Ti82 2.03", "H96": "N95 1.02", "N97": "H98 1.01, Ti79 2.03, Ti82 2.03, Ti83 2.03", "Si121": "N135 1.74, C122 1.87, C126 1.87, C130 1.88", "N135": "C134 1.45, C136 1.45, Si121 1.74"}, "bader_charges_e": {"N95": -1.47, "H96": 0.4, "N97": -1.45, "Si121": 3.01, "N135": -1.5, "sum over the atoms from the gas": 0.01}, "work_function_eV": 2.36, "dipole_e_Å": 1.82}, {"state": "intermediate 1", "is": "a minimum", "energy_eV": -0.66, "lengths_Å": {"H96–N135": 2.19, "Si121–N97": 4.09, "N95–H96": 1.02, "Si121–N135": 1.74}}, {"state": "the saddle", "is": "a saddle", "energy_eV": 1.9, "lengths_Å": {"H96–N135": 1.05, "Si121–N97": 2.07, "N95–H96": 1.65, "Si121–N135": 2.04}, "angles_deg": {"N95–H96–N135": 151, "Si121–N135–H96": 107, "N135–Si121–N97": 87}, "imaginary_wavenumber_per_cm": 64, "stiff_vibrations_per_cm": [1341, 1428, 2850, 3233], "bonded_neighbours_Å": {"N95": "Ti82 1.91, Ti81 1.91, Ti78 1.93", "H96": "N135 1.05", "N97": "H98 1.03, Si121 2.07, Ti82 2.19, Ti79 2.22, Ti83 2.57", "Si121": "C126 1.89, C122 1.94, C130 1.96, N135 2.04, N97 2.07", "N135": "H96 1.05, C136 1.47, C134 1.48, Si121 2.04"}, "bader_charges_e": {"N95": -1.45, "H96": 0.48, "N97": -1.62, "Si121": 2.91, "N135": -1.25}, "work_function_eV": 2.91, "dipole_e_Å": 1.54, "other_bonds_since_the_reactants": "Ti83–H98 formed, and Ti83–N97 parted"}, {"state": "intermediate 2", "is": "a minimum", "energy_eV": 0.3, "lengths_Å": {"H96–N135": 1.02, "Si121–N97": 1.78, "N95–H96": 2.65, "Si121–N135": 3.97}, "other_bonds_since_the_reactants": "Ti79–H98 formed"}, {"state": "the path's end", "is": "a minimum", "energy_eV": 0.23, "lengths_Å": {"H96–N135": 1.02, "Si121–N97": 1.78, "N95–H96": 4.06, "Si121–N135": 4.39}, "stiff_vibrations_per_cm": [1504, 3092, 3455], "bonded_neighbours_Å": {"N95": "Ti78 1.90, Ti82 1.91, Ti81 1.91", "H96": "N135 1.02", "N97": "H98 1.04, Si121 1.78, Ti79 2.21, Ti82 2.24, Ti83 2.35", "Si121": "N97 1.78, C130 1.86, C126 1.88, C122 1.88", "N135": "H96 1.02, C134 1.45, C136 1.45"}, "bader_charges_e": {"N95": -1.4, "H96": 0.38, "N97": -1.82, "Si121": 2.99, "N135": -1.05}, "work_function_eV": 2.89, "dipole_e_Å": 1.55, "other_bonds_since_the_reactants": "Ti83–H98 formed"}, {"state": "the surface after the step", "is": "a minimum", "lengths_Å": {"Si121–N97": 1.77}, "stiff_vibrations_per_cm": [3072], "bonded_neighbours_Å": {"N95": "Ti82 1.90, Ti81 1.91, Ti78 1.91", "N97": "H98 1.04, Si121 1.77, Ti79 2.20, Ti82 2.25, Ti83 2.36", "Si121": "N97 1.77, C130 1.86, C122 1.88, C126 1.89"}, "bader_charges_e": {"N95": -1.4, "N97": -1.82, "Si121": 3.0}, "work_function_eV": 2.84, "dipole_e_Å": 1.57, "other_bonds_since_the_reactants": "Ti83–H98 formed"}, {"state": "the leaving gas", "is": "a molecule of C₂H₇N", "lengths_Å": {"H96–N135": 1.01}, "stiff_vibrations_per_cm": [1477, 3515], "bonded_neighbours_Å": {"H96": "N135 1.01", "N135": "H96 1.01, C136 1.45, C134 1.45"}, "bader_charges_e": {"H96": 0.34, "N135": -1.03}, "homo_lumo_gap_eV": {"r²SCAN+rVV10": 5.15}}]}, "structures": {"about": "Positions in Å of the reacting groups and the atoms that hold them, with the vacuum along +z. The slab is periodic in its plane, so two bonded atoms may be printed a cell apart. The minima and saddles are r²SCAN+rVV10's.", "the path's start": "Ti78 0.87 4.48 14.29; Ti79 0.86 7.46 14.29; Ti81 3.45 2.99 14.31; Ti82 3.45 5.98 14.28; Ti83 3.45 8.96 14.28; N95 2.59 4.48 15.36; H96 2.60 4.63 16.37; N97 2.59 7.47 15.35; H98 2.59 7.48 16.36; Si121 2.65 6.39 19.28; C122 4.17 7.30 18.70; H123 4.23 7.34 17.61; H124 4.15 8.32 19.07; H125 5.09 6.84 19.07; C126 1.10 7.31 18.78; H127 1.18 8.35 19.10; H128 0.20 6.90 19.25; H129 0.95 7.30 17.70; C130 2.70 6.28 21.16; H131 1.83 5.74 21.55; H132 2.71 7.27 21.61; H133 3.59 5.75 21.50; C134 3.80 3.96 18.66; N135 2.62 4.80 18.55; C136 1.41 4.01 18.65; H137 4.71 4.55 18.50; H138 3.77 3.18 17.89; H139 3.88 3.46 19.64; H140 0.52 4.62 18.46; H141 1.29 3.52 19.63; H142 1.43 3.22 17.88", "the saddle": "Ti78 0.89 4.47 14.29; Ti79 0.85 7.44 14.35; Ti81 3.43 3.03 14.34; Ti82 3.42 5.96 14.42; Ti83 3.51 9.02 14.21; N95 2.57 4.47 15.25; H96 2.00 5.06 16.68; N97 2.49 7.33 15.85; H98 2.63 8.34 15.98; Si121 2.44 7.25 17.91; C122 3.56 8.84 18.04; H123 4.58 8.53 18.30; H124 3.63 9.53 17.21; H125 3.18 9.39 18.91; C126 0.68 7.81 18.33; H127 0.66 8.91 18.37; H128 0.39 7.46 19.32; H129 -0.08 7.50 17.62; C130 3.13 6.79 19.68; H131 2.61 5.99 20.22; H132 3.05 7.68 20.30; H133 4.20 6.52 19.68; C134 3.28 4.41 18.03; N135 2.11 5.25 17.71; C136 0.94 4.72 18.43; H137 4.17 4.81 17.55; H138 3.11 3.40 17.64; H139 3.43 4.36 19.11; H140 0.02 5.20 18.09; H141 1.05 4.88 19.50; H142 0.86 3.64 18.24", "the path's end": "Ti78 0.91 4.48 14.35; Ti79 0.81 7.45 14.28; Ti81 3.43 3.03 14.36; Ti82 3.44 5.92 14.34; Ti83 3.52 9.00 14.21; N95 2.59 4.49 15.26; H96 -0.99 4.41 17.19; N97 2.52 7.47 15.68; H98 2.28 8.47 15.81; Si121 2.63 7.12 17.43; C122 4.12 7.96 18.21; H123 5.08 7.57 17.84; H124 4.11 9.04 18.06; H125 4.09 7.78 19.29; C126 1.16 7.91 18.29; H127 1.11 8.99 18.12; H128 1.25 7.76 19.37; H129 0.20 7.48 17.98; C130 2.69 5.34 17.99; H131 1.80 4.79 17.68; H132 2.71 5.37 19.08; H133 3.56 4.80 17.62; C134 -0.55 3.40 18.89; N135 -0.90 4.61 18.18; C136 -2.15 5.19 18.67; H137 0.39 2.99 18.50; H138 -1.32 2.61 18.84; H139 -0.39 3.63 19.95; H140 -2.41 6.05 18.06; H141 -2.02 5.52 19.70; H142 -3.00 4.48 18.65"}, "run_times": ["search for the step's paths with the learned potential PET-MAD and D3(BJ) (142 atoms): 4,493 s on 16 vCPUs (Intel Xeon).", "first guesses at the step's saddles with the learned potential PET-MAD and D3(BJ) (142 atoms): 544 s on 16 vCPUs (AMD EPYC).", "searches for saddles and their ends with a learned potential, and not DFT, 3 runs (142 atoms): 18 to 190 s each on one shared H100.", "turning groups about their bonds, with no energies: 3 s on 4 vCPUs (AMD EPYC).", "relaxations with a learned potential, and not DFT, 2 runs (132 to 142 atoms): 26 to 46 s each on one shared H100.", "checks of the proposed structures with the learned potential PET-MAD and D3(BJ), 2 runs (142 atoms): 51 to 132 s each on 8 vCPUs (Intel Xeon).", "r²SCAN+rVV10 relaxation in our DFT code, with the learned potential PET-MAD choosing the steps, 8 runs (120 to 142 atoms): 115 to 436 s each on 16 vCPUs (AMD EPYC).", "r²SCAN+rVV10 single point in our DFT code, with a search for lower electronic states, 13 runs (120 to 142 atoms): 721 to 1,241 s each on 16 vCPUs (AMD EPYC).", "r²SCAN+rVV10 relaxation of a molecule in our DFT code, with the learned potential PET-MAD choosing the steps, 3 runs (10 to 22 atoms): 21 to 37 s each on 8 vCPUs (AMD EPYC).", "r²SCAN+rVV10 single point of a molecule in our DFT code, with a search for lower electronic states, 3 runs (10 to 22 atoms): 19 to 52 s each on 8 vCPUs (AMD EPYC).", "r²SCAN+rVV10 search for saddles and their ends in our DFT code, with the learned potential PET-MAD choosing the steps (142 atoms): 14,555 s on 16 vCPUs (AMD EPYC).", "search for the lowest product with the learned potential PET-MAD and D3(BJ) (142 atoms): 547 s on 16 vCPUs (AMD EPYC).", "rev-vdW-DF2 single point in our DFT code, with a search for lower electronic states, 2 runs (120 to 132 atoms): 401 to 443 s each on 16 vCPUs (AMD EPYC).", "RPBE single point in our DFT code, with a search for lower electronic states, 2 runs (120 to 132 atoms): 341 to 400 s each on 16 vCPUs (AMD EPYC).", "rev-vdW-DF2 single point of a molecule in our DFT code, with a search for lower electronic states, 2 runs (10 to 22 atoms): 25 to 30 s each on 8 vCPUs (AMD EPYC).", "RPBE single point of a molecule in our DFT code, with a search for lower electronic states, 2 runs (10 to 22 atoms): 15 to 18 s each on 8 vCPUs (AMD EPYC).", "rev-vdW-DF2 single points on 4 structures in our DFT code, with a search for lower electronic states (142 atoms): 1,857 s on 16 vCPUs (Intel Xeon).", "RPBE single points on 4 structures in our DFT code, with a search for lower electronic states (142 atoms): 1,807 s on 16 vCPUs (AMD EPYC).", "r²SCAN+rVV10 force constants by finite differences in our DFT code, 5 runs (120 to 142 atoms): 1,854 to 4,487 s each on 16 vCPUs (AMD EPYC).", "r²SCAN+rVV10 force constants by finite differences in our DFT code, 2 runs (10 to 22 atoms): 98 to 278 s each on 8 vCPUs (AMD EPYC)."]}